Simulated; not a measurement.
{"formula": "Ca5(BO3)3F", "space_group": "Cm", "property": "point defect", "of": {"defect": "O on F's site"}, "method": {"name": "r²SCAN supercell at one k-point, searched from several starting structures in PBEsol, corrected for its size, and set against HSE06's band edges", "program": "VASP 6.6.1, with our DFT code for the band edges and the permittivity, and pydefect 0.10.1 for the correction", "known_error": "This sort of defect wasn't checked systematically, but donors' levels deeper than 0.1 eV were 0.4 eV from measured ones on average, and anion vacancies' 0.6 eV, and localised holes were up to 0.8 eV too deep; formation energies were 0.5 eV off for Schottky and Frenkel pairs, nearly all in halides, and a like calculation of neutral oxygen vacancies was 0.8 eV off."}, "notes": ["Charges from +1 to −1 were calculated, in a supercell of 72 atoms whose images lie 9.7 Å apart. There, at one mean-value k-point, away from Γ, VASP relaxed ten defect structures with PBEsol, and then, with r²SCAN, the best at each charge that the defect held. A relaxation stops, often at its first step in the second functional, once it is predicted to gain under 4 meV more in the first or 8 meV in the second, and that gain is counted. One that runs out of steps may have up to 50 meV left. The size correction (after Kumagai and Oba) uses a static permittivity of 7.2 to 14.9 by axis.", "The remaining notes are on the crystal's structure and ground state.", "The gap in r²SCAN is typically 20 to 30% too narrow, by our tests."], "caution": "Some of these results are doubtful; see the notes after them.", "structure": {"cell": {"a": 8.122, "b": 16.041, "c": 3.534, "beta": 100.77}, "sites": [["Ca", "2a", 0, 0, 0], ["Ca", "4b", 0.112, 0.3824, 0.2933], ["Ca", "4b", 0.235, 0.1783, 0.6357], ["B", "2a", 0.3542, 0, 0.6758], ["B", "4b", 0.4194, 0.304, 0.0495], ["O", "2a", 0.1822, 0, 0.5869], ["O", "4b", 0.0569, 0.1453, 0.06], ["O", "4b", 0.2639, 0.3272, 0.8476], ["O", "4b", 0.4321, 0.2282, 0.2368], ["O", "4b", 0.4413, 0.0742, 0.7212], ["F", "2a", 0.7952, 0, 0.3928]], "relaxed_in": "r²SCAN", "starting_structure": "a measured one from the Crystallography Open Database"}, "values": {"host_band_gap_eV": 6.04, "stable_charges": [0, -1], "further_charges_may_be_stable": true, "transition_levels": [{"charges": "0/-1", "above_valence_band_eV": 1.79, "below_conduction_band_eV": 4.25, "kind": "hole localised at the defect"}], "formation_energy_with_fermi_level_at_valence_band_top_eV": {"0": 0.86, "-1": 2.65}, "formation_energy_with_fermi_level_in_mid_gap_eV": -0.37, "growth_for_these_energies": {"favours_the_defect": "most", "chemical_potentials_from_elements_at_0_K_eV": {"O": -1.1, "F": -3.7}, "in_equilibrium_with": ["O₂ gas at 1000 K and 1 bar", "solid CaF₂ from the Materials Project", "solid CaO from the Materials Project"]}, "opposite_growth": {"chemical_potentials_from_elements_at_0_K_eV": {"O": -4.46, "F": -5.1}, "in_equilibrium_with": ["solid CaF₂ from the Materials Project", "solid Ca₃(BO₃)₂ from the Materials Project", "solid CaB₆ from the Materials Project", "solid B₆O from the Materials Project"], "adds_to_formation_energy_eV": 1.95}, "unpaired_electrons": {"0": 1, "-1": 0}, "capture_of_a_carrier": {"charge_before": 0, "captures": "electron", "zero_phonon_line_eV": 4.25, "relaxation_energy_eV": 1.42, "mean_phonon_energy_meV": 50, "huang_rhys_factor": 28.8, "classical_barrier_to_nonradiative_capture_eV": 1.4, "emission_peak_if_radiative_eV": 2.83, "emission_width_at_300_K_eV": 0.73}}, "ground_state": {"method": "r²SCAN", "program": "our DFT code", "energy_above_hull_meV_per_atom": 4, "magnetic_order": "none"}, "notes_on_the_results": {"notes": ["Aligned by the mean electrostatic potential, HSE06's valence-band top lies 0.81 eV below r²SCAN's, and its conduction-band bottom 0.34 eV above r²SCAN's, whose gap is 4.90 eV with the supercell's settings. Unless it is said below, a deep level stays put while those edges move, so its depth changes by that edge's shift.", "At the level (0/−1) the hole is localised on a single O (one with 4 Ca neighbours). Its energy is taken from the orbital that it empties, in the distorted cell with that orbital filled, since r²SCAN would spread it out, and moves with the valence-band top from r²SCAN to HSE06. It isn't known whether the defect can turn positive, since no starting structure put a second hole into the first one's distortion.", "At a charge of −1, it has 4 Ca at 2.23 to 2.31 Å, where F had 4 Ca at 2.36 to 2.46 Å. At a charge of 0 the defect has the localised hole. 83% of its orbital is on one O, with 6% on another O nearby. The first O's 4 bonds to Ca, of 2.23 to 2.31 Å, lengthen by between 0.10 and 0.15 Å. Farther out, two O at 3.29 to 5.30 Å move most, by 0.36 to 0.46 Å.", "These energies put the crystal 4 meV per atom above its competing phases of other formulas, which is within the functional's error, so it is taken as level with them, which narrows the chemical potentials' range or fixes them.", "At a charge of 0 the defect can capture an electron from the conduction-band bottom, which frees 4.25 eV. The atoms then move, by 5.4 amu^½ Å in mass-weighted distance, and give 1.42 eV to phonons, so the emission peaks at 2.83 eV. Of that relaxation, 0.52 eV is the correction for the cell's size, mostly for the ions' polarisation beyond it. The motion and its forces are only those within the cell. By the forces that set off that motion, the phonons' mean energy is 50 meV, and so the Huang–Rhys factor is 29. That makes the band 0.63 eV wide at half its height in the cold, and 0.73 eV at 300 K. The two states' parabolas cross 1.4 eV up, which is the classical barrier to capture without light. Any error in HSE06's gap passes into these energies. Stiff modes rule the phonons' mean energy, so the Huang–Rhys factor is a lower bound. In our tests in GaN, this method's emission peaks were 0.15 to 0.9 eV too low.", "By this method a hole also traps itself in the perfect crystal, by 1.04 eV, so no more than the rest of its depth binds it to the defect.", "With the Fermi level at the valence-band top, the formation energy is 3.66 eV at a charge of +1. By these runs that charge is never stable, and in a larger cell the defect may not keep it.", "F₂ and O₂ are taken as no richer than at 1000 K and 1 bar, and all else is at 0 K. With the Fermi level less than 3.39 eV below the conduction-band bottom its energy is below zero, so it would form until it had pushed the Fermi level back.", "Only the nearest neighbours are listed, so longer bonds may be left out. HSE06 often makes so wide a gap too narrow, by a few tenths of an eV or, in the widest, by over 2 eV, so levels may lie further from one edge or both than is given, and one just inside the true gap may be missed. The edges' error also passes into the formation energies of charged states, and of those with a shallow or localised carrier."]}, "run_times": {"this_property": ["Our DFT code, r²SCAN single point (18 atoms, 48 k-points): 20 s on 4 vCPUs (Intel Xeon).", "Our DFT code, HSE06 single point with band energies (18 atoms, 24 k-points, bands at 1 k-point): 33 s on 16 vCPUs (AMD EPYC).", "Our DFT code, r²SCAN single point with band energies (18 atoms, 81 k-points, bands at 4 k-points): 35 s on 4 vCPUs (Intel Xeon).", "Our DFT code, r²SCAN DFPT Γ-point phonons, permittivity and Born charges with their ground state (18 atoms, 48 k-points, further k-points of its own for the field's response): 5 s on one H100 GPU.", "pydefect, finite-size charge corrections, 16 runs: 2 to 5 s each on 4 vCPUs, summing to 45 s.", "Its runs, timed or not, include those on the perfect crystal, and any on an element, but not those behind its hull of competing phases."]}}